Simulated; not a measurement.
{"formula": "ScTi2Nb", "space_group": "P4/mmm", "property": "magnetic ordering temperature, exchange couplings and magnons", "method": {"name": "r²SCAN linear response, with a classical Monte Carlo", "program": "The DFT code and UppASD 6.0.2"}, "notes": ["The spins are turned slightly, with all the electrons free to relax, and the energy is mapped on E = −Σ J e·e over pairs of unit vectors, so a positive J favours parallel spins.", "The model leaves out anisotropy, which can hold a collinear order against a small gain.", "The Curie–Weiss temperature is much rougher than an ordering temperature, and can have the wrong sign where couplings compete.", "A coupling's neighbours are the number of such pairs that an atom of its first site has, on average.", "The remaining notes are on the crystal's structure and ground state.", "r²SCAN can give a metal moments that are too large, or that the real one lacks, and can choose the wrong order."], "caution": "Some of these results are doubtful; see the notes after them.", "values": {"neel_temperature_K": null, "mean_field_temperature_K": null, "curie_weiss_temperature_K": 585, "model_keeps_the_order": false, "magnon_bandwidth_meV": null, "mean_spins_with_what_they_induce_μB": {"Ti": 2.04}, "chief_couplings": [{"pair": "Ti–Ti", "distance_Å": 2.89, "neighbours": 1, "spins": "opposed", "J_meV": -44.0}, {"pair": "Ti–Ti", "distance_Å": 3.38, "neighbours": 4, "spins": "opposed", "J_meV": 10.4}, {"pair": "Ti–Ti", "distance_Å": 3.9, "neighbours": 1, "spins": "opposed", "J_meV": -6.9}, {"pair": "Ti–Ti", "distance_Å": 4.45, "neighbours": 4, "spins": "parallel", "J_meV": 10.3}, {"pair": "Ti–Ti", "distance_Å": 4.78, "neighbours": 4, "spins": "parallel", "J_meV": 20.4}, {"pair": "Ti–Ti", "distance_Å": 7.56, "neighbours": 8, "spins": "opposed", "J_meV": 2.7}, {"pair": "Ti–Ti", "distance_Å": 10.69, "neighbours": 1, "spins": "opposed", "J_meV": -3.7}, {"pair": "Ti–Ti", "distance_Å": 10.69, "neighbours": 8, "spins": "parallel", "J_meV": 0.4}]}, "structure": {"cell": {"a": 3.381, "c": 6.79}, "sites": [["Sc", "1a", 0, 0, 0], ["Ti", "2h", 0.5, 0.5, 0.2874], ["Nb", "1b", 0, 0, 0.5]], "relaxed_in": "r²SCAN", "starting_structure": "a calculated one from the Alexandria database"}, "ground_state": {"method": "r²SCAN", "program": "dft", "energy_above_hull_meV_per_atom": 76, "magnetic_order": "antiferromagnetic"}, "notes_on_the_results": {"notes": ["In this calculation it is a metal.", "All of one atom's couplings add up to: Ti +117 meV. In such a sum each counts as positive where it favours this order. The model fades them out between 12 and 24 Å, and each sum is of the faded ones, though the chief couplings are given whole. In the model, parallel spins lie 17 meV per spin below this order, with the structure held.", "Cooled in UppASD, the model ends in a spiral or canted state, 50 meV per spin below this order. That gain is 46.0% of the cooled state's energy. In that state the Ti–Ti pairs at 2.89 Å that are opposed in this order have a mean cosine of +0.69, and the Ti–Ti pairs at 3.38 Å that are opposed in this order have a mean cosine of +1.00.", "In a classical Monte Carlo (UppASD) the cooled state orders at 705 K, against 838 K in mean field. Since that state isn't the collinear order that was calculated, neither of its temperatures is given as a value. Couplings from small turns may not hold so far from the calculated order, so they suggest only that turning some spins would lower it.", "The response is on a k-mesh of 576 points, with a smearing of 0.1 eV.", "A metal's distant couplings converge slowly. In our test on 142 metals of up to 16 atoms, by the force theorem, a k-mesh 1.5 times as fine, with the couplings faded out by 36 Å, changed the mean-field temperature by a median 1%. It changed those stiffnesses and magnon speeds that we would give as values by a median 3%, and one in ten by over 14%, and it reversed the order's stability against small turns in 9 of the metals."]}, "run_times": {"this_property": ["r²SCAN single point (8 atoms, 96 k-points, spin-polarised, light settings): 11 s on 4 vCPUs (AMD EPYC).", "r²SCAN single point with exchange couplings (8 atoms, 576 k-points, spin-polarised): 7.5 min on 16 vCPUs (Intel Xeon).", "UppASD, classical Heisenberg Monte Carlo temperature scan with the model's ground state (4 spins and 2,978 couplings per cell, supercells of some thousands of spins): 11 min on 4 vCPUs (AMD EPYC).", "Together these used 2.7 vCPU-hours."]}}